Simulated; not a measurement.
{"formula": "TlNpBr6", "space_group": "C2/m", "property": "band gap", "method": {"name": "HSE06, without phonons or spin–orbit coupling", "program": "dft", "known_error": "We have no test on such magnets, and in our tests on four magnetic dioxides of actinides HSE06 missed the measured gap by 0.3 eV on average."}, "notes": ["Whether the gap is direct is judged in the zone of the magnetic cell, which is twice as large as the crystal's primitive cell and folds its bands.", "Spin–orbit coupling, which is left out, may narrow this gap.", "In our tests on 202 insulators with thallium, it took 0.15 eV off the gap in the median, and up to 1.0.", "The remaining notes are on the crystal's structure and ground state.", "A partly filled 5f shell has several states in r²SCAN, and a calculation can end in one that is up to 0.1 eV per atom above the lowest, with another gap and another ranking of the magnetic orders.", "The ground state's moments on neptunium are the spins alone, without the orbital moments that spin–orbit coupling brings. The real moments on neptunium, and their order, may be quite different, or they may vanish.", "r²SCAN puts the filled 5f levels of neptunium too high and the empty ones too low, so the real gap may be much wider than r²SCAN's, as it was by 1.5 to 2 eV in our tests of three dioxides.", "r²SCAN+rVV10 can choose the wrong magnetic order, or give one to a crystal that really has none."], "caution": "The crystal's structure or ground state is in some doubt; see the notes after the results.", "values": {"band_gap_eV": 1.75, "gap_type": "indirect", "least_direct_gap_eV": 1.86, "band_gap_with_spin_orbit_eV": null}, "structure": {"cell": {"a": 7.915, "b": 10.909, "c": 6.769, "beta": 104.33}, "sites": [["Tl", "2a", 0, 0, 0], ["Np", "2d", 0, 0.5, 0.5], ["Br", "4i", 0.2189, 0, 0.651], ["Br", "8j", 0.1465, 0.3285, 0.7726]], "relaxed_in": "r²SCAN+rVV10", "starting_structure": "a calculated one from the Alexandria database"}, "ground_state": {"method": "r²SCAN+rVV10", "program": "dft", "energy_above_hull_meV_per_atom": 61, "band_gap_eV": 0.87, "band_gap_with_spin_orbit_eV": 0.62, "magnetic_order": "antiferromagnetic"}, "notes_on_the_results": {"notes": ["HSE06 with spin–orbit coupling isn't set up here for magnets. The change that the coupling makes in r²SCAN+rVV10 would leave a gap of 1.51 eV, but what it does to this partly filled shell there needn't hold in HSE06.", "The remaining notes are on the crystal's structure and ground state.", "The crystal's relaxation moved far from the starting structure.", "A run with spin–orbit coupling can settle in several states, so it was started both afresh and from the saved density of a run without the coupling. The start from the density gives the values with the coupling, since it ended 42 meV per Np atom below the fresh start, which had a gap of 0.59 eV. These starts can't rule out a still lower state. Each run that read the density was on the DFT code, and its time includes a repeat of the run that saved it."]}, "run_times": {"this_property": ["HSE06 single point with band energies, 2 runs (16 atoms, 12 k-points, bands at 5 k-points, spin-polarised): 11 to 14 min each on 16 vCPUs (Intel Xeon).", "PBEsol+U single point, 2 runs (16 atoms, 9 k-points, spin-polarised): 26 to 41 s each on 4 vCPUs (Intel Xeon).", "PBEsol+U search for the lowest filling of the orbitals (16 atoms, 9 k-points, spin-polarised, light settings): 2.4 min on 4 vCPUs (Intel Xeon).", "Together these used 6.9 vCPU-hours."]}}